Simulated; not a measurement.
{"material": "amorphous SiO₂/largely crystalline HfO₂ with an oxide layer of 75% V and 25% Be", "family": "dipole layers between amorphous silica and largely crystalline hafnia", "design": {"dopant": "Be", "codopant": "V", "share": 75}, "added_cations_1e14_per_cm2": {"Be": 1.81, "V": 5.44}, "method": "Learned potentials made this structure. NEP89 quenched the two films, and PET-MAD relaxed them, and then, with every mass set to 25 u, melted the middle of the stack at 5000 K, held it at 3200 K for 4.5 ps, cooled it to 1400 K in 9 ps and then to 100 K, and relaxed it. r²SCAN at 500 eV (PAW, Γ point, dipole correction) then relaxed it for up to 12 steps, towards 0.12 eV/Å. Atoms tagged 0 stayed where the potentials put them, and those tagged 2 moved as one body. The undoped stacks' and crystalline oxides' values were calculated beforehand in the DFT code, with the same PAW files. A threshold shift is the vacuum step of a blank, which is the same stack with a layer of HfO₂, less this stack's.", "check_against_measurements": "This method missed its check: for six elements, differences between mean shifts were 0.32 V off, where 0.25 was allowed and predicting no change gives 0.44. That supports a large change's direction, and not its size. The other quantities are unchecked. No measured shift was compared for Be. No measured shift was compared for V.", "limits": "There is no silicon channel, gate metal or fixed charge, and the layer was put at the interface by hand. The potentials have no explicit long-range electrostatics. PET-MAD's energies favour large dipoles more than r²SCAN's do, so it probably exaggerates differences between layers. The slab's free faces can set its gap. The melt's height is fixed by an assumed volume for each oxide, which the added thickness mostly repeats.", "note": "This is one small glass. Its step scatters from glass to glass by 0.6 to 1.2 V, depending on the layer, so only the mean of many is a prediction. A state's shares are as the DFT code divides it among the atoms, and another division would give other shares.", "zero_of_the_shifts": "The blank only adds HfO₂ to HfO₂, which should shift nothing, yet its vacuum step lies 0.26 ± 0.05 V from that of the stack with no layer, for an unknown cause. So the zero of these shifts is unsure by about that much, and those from the blank were mostly more negative than the measured ones.", "threshold_shift_of_all_cells_V": {"mean": 0.0, "standard_error": 0.072, "cells": 127, "mean_from_the_stack_with_no_layer": 0.265}, "r2SCAN": {"vacuum_step_hafnia_less_silica_eV": -2.44, "slab_gap_eV": 1.979, "highest_filled_state_shares": {"O": 0.95, "Si": 0.03, "Hf": 0.0, "V": 0.0, "Be": 0.01}, "lowest_empty_state_shares": {"O": 0.28, "Si": 0.0, "Hf": 0.02, "V": 0.69, "Be": 0.02}, "threshold_shift_V": 0.76, "largest_force_left_eV_per_angstrom": 0.089, "dopants": {"Be": {"effective_coordination_number": 2.63, "oxygen_bond_angstrom": 1.534, "share_of_its_oxygens_on_Si": 0.4, "share_of_its_oxygens_on_Hf": 0.4}, "V": {"effective_coordination_number": 3.71, "oxygen_bond_angstrom": 1.725, "share_of_its_oxygens_on_Si": 0.27, "share_of_its_oxygens_on_Hf": 0.55}}, "Si_O_Si_bridges": 42, "oxygens_on_one_Si": 12, "O_O_bonds": 0}, "structure_from_the_learned_potentials": {"cell_angstrom": [10.5, 10.5, 30.0], "elements": "O O Si O O Si O Si Si O O O Si O O O O O O O O O O Si O O O O O Si Si O Si Si O O O O Si O O O O Si Si O Si Si Si O O Si Si O Si O O O Si O O O Si O Si O O Si O O O Si O O Hf O O O Hf O Hf O O O O O O Hf O O Hf O O O O O Hf O Hf O Hf O Hf O Hf Hf O Hf Hf Hf O Hf O O Hf O O Hf O Hf O Hf O O O O O O O O Hf Hf O Hf O O O O Hf O Hf O O O V O O O O O O O V Be V V O O O O V V Be O O O O O O", "tags": "1011100100000111101111000110011001011110001000101000001011010010000110101212212112111221121111211222112222122221212121221122122111121112222112121111111111111111111111111", "positions_angstrom": [[6.746, 7.093, 11.431], [4.267, 9.809, 9.04], [2.784, 0.058, 11.862], [0.351, 2.248, 12.572], [1.787, 0.183, 13.094], [1.011, 0.326, 6.993], [6.202, 9.382, 7.119], [8.369, 9.707, 13.129], [4.406, 6.244, 7.461], [1.91, 1.123, 5.891], [3.037, 5.492, 7.852], [6.726, 3.792, 5.432], [10.164, 8.204, 6.88], [1.142, 6.42, 10.192], [9.625, 0.15, 13.447], [4.941, 5.5, 12.385], [8.366, 2.928, 11.858], [7.624, 4.59, 7.85], [2.444, 9.269, 10.873], [7.127, 5.745, 13.78], [4.375, 0.104, 12.355], [2.82, 1.061, 10.534], [8.337, 10.475, 8.11], [10.288, 6.881, 9.421], [7.386, 8.302, 9.158], [1.733, 3.938, 9.539], [8.208, 9.299, 11.572], [5.408, 3.419, 7.713], [9.9, 5.67, 8.415], [3.895, 4.276, 12.579], [6.106, 6.505, 12.799], [10.489, 1.35, 7.698], [3.357, 1.663, 6.418], [1.364, 4.911, 10.787], [8.288, 2.269, 6.778], [10.464, 4.538, 11.533], [4.438, 2.852, 12.147], [2.077, 4.486, 16.363], [7.851, 7.976, 10.679], [9.252, 4.658, 5.928], [2.946, 2.609, 7.699], [0.332, 9.541, 6.267], [2.572, 4.808, 11.821], [2.288, 4.052, 8.027], [7.985, 3.82, 6.46], [8.599, 2.178, 9.414], [7.487, 2.507, 10.585], [4.647, 9.438, 7.499], [2.794, 10.217, 9.552], [0.233, 6.815, 6.245], [1.908, 10.267, 8.217], [6.268, 4.406, 8.703], [8.918, 1.454, 8.016], [4.84, 5.424, 6.095], [9.755, 3.441, 12.491], [10.433, 8.205, 8.494], [4.506, 5.67, 16.106], [6.61, 3.833, 10.138], [7.622, 9.087, 7.773], [9.193, 7.104, 10.566], [4.16, 0.255, 6.646], [5.475, 5.844, 8.67], [0.49, 1.04, 13.62], [4.175, 7.852, 7.252], [10.364, 5.351, 6.883], [8.543, 8.26, 6.72], [1.026, 4.237, 7.026], [3.564, 4.403, 15.719], [4.342, 3.038, 16.316], [4.233, 2.712, 5.502], [6.417, 1.381, 10.956], [5.255, 3.833, 6.117], [0.536, 2.812, 18.665], [6.646, 0.741, 24.508], [6.654, 2.427, 20.411], [6.65, 4.241, 24.518], [1.395, 0.739, 24.509], [10.411, 9.002, 15.631], [2.691, 9.482, 24.14], [2.638, 4.235, 20.372], [6.698, 6.128, 20.409], [9.416, 2.489, 22.749], [2.865, 6.802, 20.33], [6.83, 4.116, 16.532], [5.351, 2.37, 18.8], [9.088, 7.741, 24.561], [6.694, 5.988, 22.556], [4.186, 0.529, 19.272], [8.499, 5.785, 19.527], [6.691, 9.491, 22.551], [9.566, 4.131, 19.014], [0.337, 0.746, 20.846], [9.583, 4.523, 17.031], [0.693, 5.816, 18.999], [6.696, 2.497, 22.554], [7.956, 9.409, 16.393], [8.327, 5.03, 15.198], [1.443, 5.985, 22.556], [2.693, 2.485, 24.142], [6.647, 7.742, 24.51], [6.903, 9.498, 20.415], [2.86, 0.798, 20.835], [7.943, 9.488, 24.135], [4.163, 9.484, 22.749], [0.029, 0.739, 23.035], [7.944, 2.487, 24.139], [6.695, 1.453, 16.655], [7.944, 5.988, 24.141], [2.692, 5.983, 24.144], [0.028, 7.738, 23.035], [3.836, 7.735, 24.566], [1.534, 9.622, 20.5], [3.841, 4.233, 24.568], [8.486, 8.337, 14.036], [5.277, 7.735, 23.038], [0.152, 4.157, 20.904], [4.166, 5.985, 22.756], [1.044, 1.57, 17.055], [1.395, 7.735, 24.511], [0.032, 4.238, 23.039], [7.881, 0.769, 20.082], [9.514, 7.616, 19.451], [9.088, 0.735, 24.56], [9.415, 9.489, 22.743], [0.571, 9.081, 18.807], [3.836, 0.73, 24.562], [1.446, 2.495, 22.555], [5.447, 7.89, 13.5], [5.355, 7.796, 20.805], [0.346, 7.844, 20.964], [0.588, 5.842, 16.68], [5.282, 4.237, 23.043], [9.825, 7.438, 17.405], [1.591, 2.335, 20.349], [3.342, 9.17, 19.559], [4.168, 2.488, 22.755], [1.442, 9.486, 22.552], [9.091, 4.236, 24.562], [5.277, 0.735, 23.036], [5.466, 0.743, 20.938], [7.968, 0.371, 17.965], [1.399, 4.238, 24.517], [7.928, 7.759, 20.85], [9.416, 5.988, 22.752], [1.699, 5.607, 20.503], [4.628, 10.0, 15.002], [3.471, 4.222, 14.149], [9.894, 6.311, 15.157], [7.481, 6.788, 16.247], [2.609, 1.568, 18.493], [6.946, 10.364, 13.642], [7.949, 3.04, 19.025], [5.338, 9.645, 13.651], [3.974, 7.877, 20.078], [5.886, 2.839, 17.096], [0.95, 8.835, 17.031], [9.774, 0.836, 17.436], [5.915, 4.292, 20.896], [0.791, 1.598, 15.097], [9.348, 3.874, 13.993], [8.806, 8.148, 15.76], [5.768, 6.646, 16.926], [5.118, 1.605, 11.69], [1.9, 10.214, 16.84], [5.913, 10.068, 18.718], [5.206, 8.106, 16.926], [8.321, 9.125, 18.904], [1.907, 7.475, 16.787], [5.819, 6.183, 18.604]]}, "structure_after_r2SCAN": {"cell_angstrom": [10.5, 10.5, 30.0], "elements": "O O Si O O Si O Si Si O O O Si O O O O O O O O O O Si O O O O O Si Si O Si Si O O O O Si O O O O Si Si O Si Si Si O O Si Si O Si O O O Si O O O Si O Si O O Si O O O Si O O Hf O O O Hf O Hf O O O O O O Hf O O Hf O O O O O Hf O Hf O Hf O Hf O Hf Hf O Hf Hf Hf O Hf O O Hf O O Hf O Hf O Hf O O O O O O O O Hf Hf O Hf O O O O Hf O Hf O O O V O O O O O O O V Be V V O O O O V V Be O O O O O O", "tags": "1011100100000111101111000110011001011110001000101000001011010010000110101212212112111221121111211222112222122221212121221122122111121112222112121111111111111111111111111", "positions_angstrom": [[6.76, 7.17, 11.464], [4.267, 9.809, 9.04], [2.796, 0.082, 11.84], [0.376, 2.304, 12.522], [1.802, 0.234, 13.071], [1.011, 0.326, 6.993], [6.202, 9.382, 7.119], [8.416, 9.764, 13.083], [4.406, 6.244, 7.461], [1.91, 1.123, 5.891], [3.037, 5.492, 7.852], [6.726, 3.792, 5.432], [10.164, 8.204, 6.88], [1.16, 6.444, 10.172], [9.643, 0.233, 13.426], [4.943, 5.572, 12.407], [8.37, 2.932, 11.853], [7.624, 4.59, 7.85], [2.438, 9.294, 10.866], [7.139, 5.826, 13.797], [4.382, 0.136, 12.346], [2.851, 1.084, 10.514], [8.337, 10.475, 8.11], [10.288, 6.881, 9.421], [7.386, 8.302, 9.158], [1.758, 3.943, 9.548], [8.272, 9.345, 11.53], [5.408, 3.419, 7.713], [9.9, 5.67, 8.415], [3.9, 4.339, 12.564], [6.108, 6.581, 12.819], [10.489, 1.35, 7.698], [3.357, 1.663, 6.418], [1.375, 4.939, 10.766], [8.288, 2.269, 6.778], [10.456, 4.572, 11.474], [4.447, 2.918, 12.124], [2.184, 4.538, 16.381], [7.874, 8.005, 10.672], [9.252, 4.658, 5.928], [2.946, 2.609, 7.699], [0.332, 9.541, 6.267], [2.566, 4.86, 11.823], [2.288, 4.052, 8.027], [7.985, 3.82, 6.46], [8.599, 2.178, 9.414], [7.488, 2.519, 10.575], [4.647, 9.438, 7.499], [2.799, 10.231, 9.542], [0.233, 6.815, 6.245], [1.908, 10.267, 8.217], [6.268, 4.406, 8.703], [8.918, 1.454, 8.016], [4.84, 5.424, 6.095], [9.763, 3.48, 12.438], [10.433, 8.205, 8.494], [4.606, 5.727, 16.042], [6.616, 3.848, 10.143], [7.622, 9.087, 7.773], [9.196, 7.104, 10.569], [4.16, 0.255, 6.646], [5.475, 5.844, 8.67], [0.516, 1.106, 13.58], [4.175, 7.852, 7.252], [10.364, 5.351, 6.883], [8.543, 8.26, 6.72], [1.026, 4.237, 7.026], [3.654, 4.461, 15.692], [4.462, 3.099, 16.247], [4.233, 2.712, 5.502], [6.408, 1.402, 10.942], [5.255, 3.833, 6.117], [0.618, 2.893, 18.605], [6.731, 0.825, 24.43], [6.743, 2.511, 20.335], [6.734, 4.325, 24.44], [1.48, 0.823, 24.431], [10.526, 9.107, 15.566], [2.776, 9.566, 24.062], [2.714, 4.329, 20.297], [6.773, 6.211, 20.321], [9.501, 2.573, 22.671], [2.936, 6.892, 20.253], [6.938, 4.219, 16.505], [5.463, 2.45, 18.713], [9.173, 7.825, 24.483], [6.779, 6.072, 22.479], [4.283, 0.608, 19.195], [8.568, 5.863, 19.437], [6.776, 9.575, 22.473], [9.651, 4.22, 18.932], [0.432, 0.825, 20.762], [9.685, 4.615, 16.962], [0.779, 5.898, 18.913], [6.78, 2.582, 22.477], [8.084, 9.511, 16.355], [8.419, 5.125, 15.151], [1.528, 6.069, 22.479], [2.778, 2.569, 24.064], [6.732, 7.826, 24.432], [6.997, 9.577, 20.336], [2.953, 0.877, 20.759], [8.027, 9.572, 24.057], [4.248, 9.568, 22.671], [0.114, 0.823, 22.957], [8.028, 2.571, 24.061], [6.838, 1.548, 16.572], [8.028, 6.072, 24.064], [2.777, 6.067, 24.066], [0.113, 7.822, 22.958], [3.921, 7.819, 24.489], [1.629, 9.701, 20.424], [3.926, 4.318, 24.491], [8.577, 8.405, 13.997], [5.362, 7.82, 22.961], [0.234, 4.271, 20.829], [4.25, 6.07, 22.678], [1.157, 1.674, 16.988], [1.48, 7.819, 24.434], [0.117, 4.322, 22.961], [7.972, 0.853, 20.043], [9.597, 7.695, 19.371], [9.172, 0.82, 24.482], [9.499, 9.573, 22.665], [0.689, 9.142, 18.732], [3.92, 0.814, 24.484], [1.53, 2.579, 22.478], [5.457, 7.956, 13.544], [5.429, 7.875, 20.738], [0.425, 7.918, 20.888], [0.696, 5.934, 16.605], [5.367, 4.322, 22.965], [9.921, 7.537, 17.322], [1.684, 2.41, 20.272], [3.443, 9.253, 19.493], [4.253, 2.572, 22.677], [1.526, 9.57, 22.475], [9.176, 4.32, 24.485], [5.362, 0.82, 22.959], [5.546, 0.842, 20.856], [8.1, 0.477, 17.917], [1.483, 4.322, 24.439], [8.007, 7.832, 20.766], [9.5, 6.072, 22.675], [1.769, 5.693, 20.429], [4.709, 10.126, 14.996], [3.471, 4.264, 14.133], [9.994, 6.398, 15.093], [7.582, 6.893, 16.21], [2.712, 1.675, 18.437], [6.985, 10.403, 13.588], [8.06, 3.091, 18.947], [5.371, 9.714, 13.637], [4.064, 7.949, 19.988], [6.01, 2.915, 17.024], [1.069, 8.938, 16.956], [9.922, 0.885, 17.413], [6.001, 4.374, 20.818], [0.827, 1.687, 15.046], [9.38, 3.949, 13.937], [8.915, 8.237, 15.72], [5.857, 6.745, 16.833], [5.104, 1.664, 11.648], [2.026, 10.318, 16.78], [6.01, 10.14, 18.644], [5.27, 8.195, 16.799], [8.448, 9.239, 18.858], [2.001, 7.56, 16.691], [5.896, 6.315, 18.524]]}, "run_times": ["melt and quench of 2 cells with the learned potential PET-MAD, 64 runs (169 atoms): 3,076 to 5,686 s each on 4 vCPUs (AMD EPYC, Intel Xeon).", "r²SCAN relaxation, 127 runs (169 atoms): 107 to 1,197 s each on 16 vCPUs (AMD EPYC, Intel Xeon).", "HSE06 single point, 4 runs (169 atoms): 589 to 665 s each on 16 vCPUs (AMD EPYC)."]}